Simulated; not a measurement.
{"formula": "K2Sc2USe6", "space_group": "C2/m", "property": "band gap", "method": {"name": "HSE06, without phonons or spin–orbit coupling", "program": "dft", "known_error": "We have no test on such magnets, and in our tests on four magnetic dioxides of actinides HSE06 missed the measured gap by 0.3 eV on average."}, "notes": ["Whether the gap is direct is judged in the zone of the magnetic cell, which is twice as large as the crystal's primitive cell and folds its bands.", "Spin–orbit coupling, which is left out, splits a partly filled f shell, and may change this gap markedly.", "The remaining notes are on the crystal's structure and ground state.", "A partly filled 5f shell has several states in r²SCAN, and a calculation can end in one that is up to 0.1 eV per atom above the lowest, with another gap and another ranking of the magnetic orders.", "The ground state's moments on uranium are the spins alone, without the orbital moments that spin–orbit coupling brings. The real moments on uranium, and their order, may be quite different, or they may vanish.", "r²SCAN puts the filled 5f levels of uranium too high and the empty ones too low, so the real gap may be much wider than r²SCAN's.", "r²SCAN+rVV10 can choose the wrong magnetic order, or give one to a crystal that really has none."], "caution": "The crystal's structure or ground state is in some doubt; see the notes after the results.", "structure": {"cell": {"a": 6.931, "b": 11.984, "c": 7.996, "beta": 106.4}, "sites": [["K", "4g", 0, 0.1649, 0], ["Sc", "4h", 0, 0.334, 0.5], ["U", "2c", 0, 0, 0.5], ["Se", "4i", 0.2817, 0, 0.3011], ["Se", "8j", 0.2374, 0.1715, 0.6978]], "relaxed_in": "r²SCAN+rVV10", "starting_structure": "a calculated one from the Alexandria database"}, "values": {"band_gap_eV": 2.35, "gap_type": "indirect", "least_direct_gap_eV": 2.4, "band_gap_with_spin_orbit_eV": null}, "ground_state": {"method": "r²SCAN+rVV10", "program": "dft", "energy_above_hull_meV_per_atom": 2, "band_gap_eV": 0.84, "band_gap_with_spin_orbit_eV": 0.72, "magnetic_order": "antiferromagnetic", "kind_of_order_is_decided_in_this_method": false}, "notes_on_the_results": {"notes": ["HSE06 with spin–orbit coupling isn't set up here for magnets. The change that the coupling makes in r²SCAN+rVV10 would leave a gap of 2.24 eV, but what it does to this partly filled shell there needn't hold in HSE06.", "The remaining notes are on the crystal's structure and ground state.", "The magnetic order is undecided, since the orders that were compared may have ended in different structures or states.", "The ground state's band edges weren't searched for again with spin–orbit coupling, so its gap with that may be too wide."]}, "run_times": {"this_property": ["HSE06 single point with band energies, 2 runs (22 atoms, 12 k-points, bands at 8 k-points, spin-polarised): 17 to 37 min each on 32 vCPUs.", "PBEsol+U single point, 2 runs (22 atoms, 6 k-points, spin-polarised): 32 s to 7.1 min each on 4 vCPUs (Intel Xeon).", "PBEsol+U search for the lowest filling of the orbitals (22 atoms, 6 k-points, spin-polarised, light settings): 7.7 min on 4 vCPUs (Intel Xeon).", "Together these used 30 vCPU-hours."]}}